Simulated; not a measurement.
{"formula": "Fe8Co2Ga", "space_group": "C2/m", "property": "electric field gradients and quadrupole couplings", "method": {"name": "r²SCAN", "program": "dft", "known_error": "In our tests on 74 crystals, none a known magnet or with a U, 83 quadrupole couplings lay typically 10% from the measured ones, but small ones can be far off, and in four salts with nearly degenerate d orbitals Fe's Mössbauer splittings were mostly 1.6 to 3 times too large."}, "notes": ["The gradients are for atoms at rest. Vzz is the tensor's principal value of largest size. A coupling is the size of eQVzz/h, for the isotope's tabulated quadrupole moment Q (Stone, IAEA, INDC(NDS)-0833, 2021). A site's number counts its element's sites in the structure's order.", "The gradients are those of the magnetic state, whose order, uneven filling of the orbitals or slight distortion can give a site a gradient or an asymmetry that the structure's symmetry forbids. Where it makes a site's atoms differ, the largest is given. An NQR line leaves out the hyperfine field of that order, which would split it.", "The remaining notes are on the crystal's structure and ground state.", "r²SCAN puts the magnetic metals Cr, Fe and Co too low in energy beside many of their compounds, so one that has been made can seem unstable, most of all where that element is among its competing phases.", "r²SCAN can give a metal moments that are too large, or that the real one lacks, and can choose the wrong order."], "caution": "Some of these results are doubtful; see the notes after them.", "values": {"sites": {"Fe1": {"Vzz_1e21_V_per_m2": 1.66, "asymmetry": 0.11}, "Fe2": {"Vzz_1e21_V_per_m2": 1.42, "asymmetry": 0.41}, "Fe3": {"Vzz_1e21_V_per_m2": 4.33, "asymmetry": 0.8}, "Fe4": {"Vzz_1e21_V_per_m2": 4.41, "asymmetry": 0.79}, "Co": {"Vzz_1e21_V_per_m2": -1.91, "asymmetry": 0.76, "isotope": "59Co", "quadrupole_coupling_size_MHz": 19.4, "highest_NQR_line_MHz": 3.89}, "Ga": {"Vzz_1e21_V_per_m2": 3.07, "asymmetry": 0.32, "Vzz_axis": "along b", "isotope": "69Ga", "quadrupole_coupling_size_MHz": 12.7, "highest_NQR_line_MHz": 6.44}}}, "structure": {"cell": {"a": 14.62, "b": 2.889, "c": 6.374, "beta": 105.85}, "sites": [["Fe", "4i", 0.0921, 0, 0.4491], ["Fe", "4i", 0.1817, 0, 0.9019], ["Fe", "4i", 0.3582, 0, 0.817], ["Fe", "4i", 0.4541, 0, 0.2804], ["Co", "4i", 0.2729, 0, 0.3661], ["Ga", "2a", 0, 0, 0]], "relaxed_in": "r²SCAN", "starting_structure": "a calculated one from the Alexandria database"}, "ground_state": {"method": "r²SCAN", "program": "dft", "energy_above_hull_meV_per_atom": 45, "magnetic_order": "ferromagnetic"}, "notes_on_the_results": {"notes": ["By Löwdin's projections, Ga's p orbital along the axis of Vzz holds 0.86 electrons, and the two across it 1.05 each on average. These counts move charge from anions to cations, so they compare only between sites with like neighbours, and to about 0.03 electron. In our tests an imbalance of under 0.2 electron followed the gradient poorly.", "At Fe1, Fe2, Fe3, Fe4 and Co, a coarser mesh of k-points may change the gradient by up to a quarter, or by 0.04 × 10²¹ V/m² where it is small."]}, "run_times": {"this_property": ["r²SCAN single point with electric field gradients, 2 runs (11 atoms, spin-polarised): 62 s (756 k-points) and 2.2 min (1,728 k-points) on 16 vCPUs (AMD EPYC).", "r²SCAN single point (11 atoms, 756 k-points, spin-polarised): 78 s on 16 vCPUs (AMD EPYC).", "Together these used 73 vCPU-minutes."]}}